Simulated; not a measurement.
{"formula": "Sc5Si3", "space_group": "I4/mcm", "property": "a calculation that gave no result", "of": {"calculation": "magnetocrystalline anisotropy", "settings": {"functional": "r2SCAN", "self-consistent": false}}, "method": {"name": "magnetocrystalline anisotropy, for the crystal as relaxed in r²SCAN", "program": "dft"}, "caution": "The crystal's structure or ground state is in some doubt; see the notes after the results.", "structure": {"cell": {"a": 10.64, "c": 5.433}, "sites": [["Sc", "4b", 0, 0.5, 0.25], ["Sc", "16k", 0.0821, 0.2152, 0], ["Si", "4a", 0, 0, 0.25], ["Si", "8h", 0.1591, 0.6591, 0]], "relaxed_in": "r²SCAN", "starting_structure": "a calculated one from the Alexandria database"}, "ground_state": {"method": "r²SCAN", "program": "dft", "energy_above_hull_meV_per_atom": 52, "magnetic_order": "ferromagnetic"}, "notes_on_the_results": {"notes": ["The anisotropy is not settled, since the spins' response to spin–orbit coupling could not be solved.", "The remaining notes are on the crystal's structure and ground state.", "The crystal lies 52 meV per atom above another structure of this formula, one from the Materials Project in space group P6_3/mcm.", "DFT often gives a metal weak moments that the real one lacks, so this one's may not be real."]}, "run_times": {"this_calculation": ["r²SCAN single point with force-theorem magnetic anisotropy, stopped by an error (16 atoms, 192 k-points, spin-polarised): 72 s on 16 vCPUs (AMD EPYC)."]}}